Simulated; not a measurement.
{"formula": "CoIn6Bi2", "space_group": "P-62m", "property": "magnetic ground state among collinear orders", "method": {"name": "r²SCAN+rVV10", "program": "dft", "known_error": "On metals of V to Ni other than oxides and halides in our tests, it told rightly whether a magnet has a net moment or is an antiferromagnet in 82 of 96, made strong magnets' net moments 14% too large on average, and gave moments to 13 of 22 that have no magnetic order. Its competing phases and elements may have used any of our builds. Put on one zero, their energies agreed within 0.13 meV per atom in nine of ten, but about one magnetic run in fifty ended in another state."}, "notes": ["The moments are spins alone, and a site's is that within a sphere whose radius is about 0.4 of its atom's shortest bond.", "The values with spin–orbit coupling rest on a further run, with no atom moved and the spins started along c. All the others leave it out.", "r²SCAN puts the magnetic metals Cr, Fe and Co too low in energy beside many of their compounds, so one that has been made can seem unstable, most of all where that element is among its competing phases.", "Plain r²SCAN's moments in the antiferromagnetic metals that we tested were about right where the measured ones are large, but 1 to 2 μB too high where those are about 2 μB or less. Plain r²SCAN also gives moments, small or large, to many metals that have no magnetic order."], "caution": "Some of these results are doubtful; see the notes after them.", "structure": {"cell": {"a": 7.901, "c": 4.171}, "sites": [["Co", "1a", 0, 0, 0], ["In", "3f", 0.3458, 0, 0], ["In", "3g", 0.7732, 0, 0.5], ["Bi", "2d", "1/3", "2/3", 0.5]], "relaxed_in": "r²SCAN+rVV10", "starting_structure": "a calculated one from the Alexandria database"}, "values": {"magnetic_order": "antiferromagnetic", "kind_of_order_is_decided_in_this_method": false, "net_moment_μB_per_formula_unit": 0.0, "site_moments_μB": {"Co": [0.76, -0.76]}, "with_spin_orbit": {"sizes_of_spin_moments_μB": {"Co": 0.94}}, "without_it_on_the_same_k_points": {"sizes_of_spin_moments_μB": {"Co": 0.89}}, "list_of_orders": [{"order": "parallel spins (1.0 μB on Co)", "energy_meV_per_magnetic_atom": 0}, {"order": "the ground state's order (spins opposed in none of the Co–Co pairs at 4.19 Å and 2/3 at 7.89 Å)", "energy_meV_per_magnetic_atom": 0.5}, {"order": "spins opposed in all of the Co–Co pairs at 4.19 Å and 2/3 at 7.89 Å", "energy_meV_per_magnetic_atom": 5.8}, {"order": "spins opposed in half of the Co–Co pairs at 4.19 Å and none at 7.89 Å", "energy_meV_per_magnetic_atom": 17.4}]}, "ground_state": {"method": "r²SCAN+rVV10", "program": "dft", "energy_above_hull_meV_per_atom": 100}, "notes_on_the_results": {"notes": ["By their coarse meshes of k-points, the list's energies can be several meV off.", "The magnetic order is undecided, since the lowest states are too close to rank with confidence. One of them has a net moment of 0.6 μB per formula unit, and the values are for another. Spins are parallel out to 4.17 Å, and opposed in 2/3 of the Co–Co pairs at 7.90 Å and in none at 8.34 Å. The spins form alternating (100) layers, 6.8 Å apart.", "This is the lowest state found from six collinear starts. The list's distances and energies, per Co, are from rougher runs with fewer k-points, on the structure relaxed from parallel spins. With the two compared states relaxed and with the full k-points, this state lies 0.7 meV per Co below parallel spins. The list leaves out further states, from +19.4 up.", "By our own fit to the orders' energies, the couplings compete. So a non-collinear order, which this search leaves out, is likely to be lower.", "In its magnetic order, a distortion strains the crystal by up to 1.2% and shifts atoms by up to 0.05 Å, which is averaged out in the structure that is given."]}}